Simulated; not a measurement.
{"formula": "Ca3Al2As4", "space_group": "C2/c", "property": "relaxed structure and formation energy", "method": {"name": "r²SCAN", "program": "dft", "known_error": "On compounds other than oxides and halides in our tests, it missed measured formation enthalpies by 0.06 eV per atom and volumes by 1.6% on average. Its competing phases and elements may have used any of our builds. Put on one zero, their energies agreed within 0.13 meV per atom in nine of ten, but about one magnetic run in fifty ended in another state."}, "notes": ["A learned potential took the relaxation's first steps, and DFT finished it. No distortion of lower symmetry was looked for, except any that an order of spins or orbitals brings, so the crystal may be unstable against one.", "The hull is built from a list of measured and predicted phases of these elements, in the same method. Most of those were relaxed by a learned potential and then loosely by DFT, which in a few left the potential's cell as it was.", "A label such as Ca1 counts that element's sites, in the structure's order.", "The formation energy is relative to fcc Ca, fcc Al and black As (not its usual form).", "The relaxed crystal is itself among the listed phases, one from the Materials Project.", "The gap in r²SCAN is typically 20 to 30% too narrow, by our tests."], "structure": {"cell": {"a": 12.982, "b": 10.108, "c": 6.636, "beta": 90.79}, "sites": [["Ca", "4e", 0, 0.0988, 0.25], ["Ca", "8f", 0.1214, 0.372, 0.9758], ["Al", "8f", 0.2038, 0.1241, 0.5891], ["As", "8f", 0.1115, 0.3294, 0.4763], ["As", "8f", 0.1544, 0.088, 0.9381]], "relaxed_in": "r²SCAN", "before_relaxation": {"source": "a calculated one from the Materials Project", "space_group": "C2/c", "cell": {"a": 13.009, "b": 10.114, "c": 6.635, "beta": 90.81}, "sites": [["Ca", "4e", 0, 0.0993, 0.25], ["Ca", "8f", 0.1214, 0.3722, 0.973], ["Al", "8f", 0.2038, 0.1242, 0.589], ["As", "8f", 0.1118, 0.3294, 0.476], ["As", "8f", 0.1548, 0.0878, 0.938]]}}, "values": {"formation_energy_eV_per_atom": -1.148, "energy_above_hull_meV_per_atom": 0, "cohesive_energy_eV_per_atom": 3.92, "band_gap_eV": 1.44, "gap_is_direct": true, "least_direct_gap_eV": 1.44, "density_g_per_cm3": 3.61, "volume_Å3_per_atom": 24.19, "magnetic_order": "none", "dimensions_of_bonding": 3, "is_polar": false, "nearest_neighbours_Å": {"Al–As": 2.44, "Ca–As": 2.9}, "neighbours": {"Ca1": "6 As (2 at 2.90, 2 at 3.01 and 2 at 3.12 Å) [CaAs₆ octahedron, angles 79 to 102°]", "Ca2": "6 As at 2.91 to 3.35 Å [CaAs₆ octahedron, uneven bonds, angles 78 to 103°]", "Al": "4 As at 2.44 to 2.51 Å and 1 Al at 3.06 Å [AlAs₄ tetrahedron, angles 101 to 119°]", "As1": "2 Al at 2.49 and 2.51 Å (76° apart) and 5 Ca at 3.02 to 3.35 Å", "As2": "2 Al at 2.44 and 2.45 Å (117° apart) and 4 Ca at 2.90 to 3.01 Å"}, "shortest_distances_of_other_pairs_Å": {"Ca–Al": 3.44, "Ca–Ca": 3.67}, "lowest_mixture_of_other_formulas": [{"formula": "Ca3AlAs3", "space_group": "Pnma", "share_of_atoms": 0.778, "formation_energy_eV_per_atom": -1.268, "structure_is_from": "the Materials Project"}, {"formula": "AlAs", "space_group": "F-43m", "share_of_atoms": 0.222, "formation_energy_eV_per_atom": -0.626, "structure_is_from": "the Materials Project"}], "energy_above_that_mixture_meV_per_atom": -23}, "measured": ["Measured: density 3.71 g/cm³ (X-ray density, X-ray diffraction)."], "notes_on_the_results": {"notes": ["Through its 6 As, Ca1 shares faces with 2 Ca, edges with 2 Ca and 4 Al, and corners with 10 Ca (Ca–As–Ca 123 to 144°) and 4 Al. Through its 6 As, Ca2 shares a face with 1 Ca, edges with 6 Ca and 3 Al, and corners with 7 Ca (Ca–As–Ca 123 to 165°) and 6 Al. Through its 4 As, Al shares edges with 5 Ca and 1 Al, and corners with 8 Ca and 2 Al (Al–As–Al 117°).", "Another structure of this formula, one built by analogy with a form of Ca₃In₂As₄, in space group Pnnm, lies 4 meV per atom below the crystal, which counts as a tie, and has nearly the same volume.", "No moments survive from a start with parallel spins.", "The band gap is direct, at Γ."]}, "run_times": {"relaxation_and_ground_state": ["r²SCAN single point (18 atoms, 24 k-points, spin-polarised): 19 s on 4 vCPUs (AMD EPYC).", "r²SCAN single point (18 atoms, 90 k-points): 7 s on 16 vCPUs (AMD EPYC).", "r²SCAN relaxation (18 atoms, 24 k-points, 4 steps): 7 s on 16 vCPUs (AMD EPYC).", "r²SCAN single point with band energies (18 atoms, 24 k-points, bands at 44 k-points): 9 s on 16 vCPUs (AMD EPYC).", "r²SCAN single point with band energies (18 atoms, 24 k-points, bands at 5 k-points): 13 s on 4 vCPUs (AMD EPYC).", "Together these used 8.3 vCPU-minutes."]}}